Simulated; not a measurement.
{"formula": "BiGa2Se4", "space_group": "P4/nnc", "property": "dielectric response", "method": {"name": "r²SCAN perturbation theory for the field, and r²SCAN+rVV10 finite displacements for the vibrations, at 0 K", "program": "dft", "known_error": "In our tests of r²SCAN on salts of Pb or Bi, without spin–orbit coupling, the static permittivity was typically 17% from the measured one and up to 68% (12 crystals), and no electronic permittivity under 10 was compared with a measurement."}, "notes": ["The indices and the reflectance, at normal incidence, hold well below the gap and above the vibrations, and the polarisability is by Clausius and Mossotti's relation. A single permittivity is a mean over directions, and the single index and the reflectance follow from the mean electronic permittivity. The principal indices are listed lowest first, and the birefringence is their spread.", "Tensors have x along a and y in the plane of a and b, and a Born tensor is that of the atom at its site's listed position, with a row for each direction of the field. An element's sites are numbered in the structure's order.", "The listed frequencies are harmonic, at Γ and transverse, with each degenerate set given once. Stability away from Γ wasn't calculated.", "The remaining notes are on the crystal's structure and ground state.", "Without spin–orbit coupling, the gap in r²SCAN+rVV10 of a compound of Pb, Bi or Po can be far wider than the real one, as it is in PbTe and Bi₂Te₃.", "With spin–orbit coupling a gap in r²SCAN+rVV10 is usually too narrow, so it needn't be nearer the real one than the gap without."], "caution": "The crystal's structure or ground state is in some doubt; see the notes after the results.", "values": {"static_permittivity": 16.1, "electronic_permittivity": 7.98, "ionic_permittivity": 8.1, "refractive_index": 2.83, "principal_refractive_indices": [2.785, 2.845, 2.845], "birefringence": 0.06, "reflectance_below_the_gap": 0.228, "electronic_polarisability_Å3_per_formula_unit": 31.5, "static_permittivity_tensor": [[18.7, 0, 0], [0, 18.7, 0], [0, 0, 10.8]], "electronic_permittivity_tensor": [[8.1, 0, 0], [0, 8.1, 0], [0, 0, 7.76]], "born_charges_e": [{"site": "Bi", "mean": 3.42, "tensor": [[4.75, 1.07, 0], [-1.07, 4.75, 0], [0, 0, 0.77]]}, {"site": "Ga1", "mean": 2.58, "tensor": [[3.18, 0, 0], [0, 1.2, 0], [0, 0, 3.35]]}, {"site": "Ga2", "mean": 2.71, "tensor": [[2.23, -1.08, 0], [1.08, 2.23, 0], [0, 0, 3.67]]}, {"site": "Se", "mean": -2.18, "tensor": [[-1.15, 0.05, -0.04], [-0.3, -3.43, 0.02], [-0.03, 0.14, -1.95]]}], "infrared_active_frequencies_cm-1": [43, 51, 56, 75, 81, 87, 120, 128, 128, 161, 204, 213, 225, 243, 250, 296], "permittivity_that_each_adds": [0.09, 0.76, 0.05, 1.52, 0.03, 1.24, 2.57, 0.01, 0.0, 0.0, 0.0, 0.0, 0.94, 0.85, 0.0, 0.0], "other_optical_frequencies_cm-1": [31, 44, 54, 56, 64, 66, 83, 93, 94, 98, 105, 108, 110, 116, 121, 122, 122, 125, 127, 129, 131, 134, 139, 159, 169, 177, 192, 194, 195, 198, 206, 207, 207, 214, 229, 249, 260, 265, 267, 279, 281, 291], "highest_polar_longitudinal_frequency_cm-1": 296}, "structure": {"origin_choice": 2, "cell": {"a": 7.752, "c": 12.547}, "sites": [["Bi", "4e", 0.25, 0.25, 0.1241], ["Ga", "4c", 0.25, 0.75, 0.75], ["Ga", "4d", 0.25, 0.75, 0], ["Se", "16k", 0.0746, 0.5892, 0.1254]], "relaxed_in": "r²SCAN+rVV10", "starting_structure": "a calculated one from the Materials Project"}, "ground_state": {"method": "r²SCAN+rVV10", "program": "dft", "energy_above_hull_meV_per_atom": 0, "magnetic_order": "none"}, "notes_on_the_results": {"notes": ["Of the 8.10 that the ions add to the mean permittivity, 2.57 comes from the vibration at 120 cm⁻¹ (kinetic energy 81% Se and 10% Ga), 1.52 from that at 75 cm⁻¹ (40% Se, 32% Ga and 28% Bi) and 1.24 from that at 87 cm⁻¹ (46% Se, 33% Ga and 21% Bi). The lowest vibration that adds 0.1 or more is at 51 cm⁻¹ (40% Se, 35% Ga and 25% Bi), and adds 0.76. The polar vibrations' mean frequency, weighted by what each adds and taken over inverse squares, is 91 cm⁻¹.", "The lowest optical vibration's kinetic energy is 52% Bi, 37% Se and 11% Ga, and the highest one's 73% Ga and 27% Se.", "The structure's symmetry forbids piezoelectricity.", "The remaining notes are on the crystal's structure and ground state.", "The ground state's band edges weren't searched for again with spin–orbit coupling, so its gap with that may be too wide."]}, "run_times": {"this_property": ["r²SCAN+rVV10 finite-difference Γ-point phonons with their ground state (28 atoms, 36 k-points): 5.5 min on 16 vCPUs (AMD EPYC).", "r²SCAN DFPT permittivity and Born charges with their ground state (28 atoms, 36 k-points, further k-points of its own for the field's response): 3.9 min on 4 vCPUs (Intel Xeon Platinum 8488C).", "Together these used 1.7 vCPU-hours."]}}